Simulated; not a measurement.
{"fragment": "Si", "formula": "Si", "covered_by": "Si*, 12 in the cell, or 8.9 a nm²", "face": "Mo₃Si(110)", "about": "Part of a network of reactions for the thermal atomic layer deposition of Mo3Si on itself. The slab was cut from the crystal at rev-vdW-DF2's lattice (a = 4.891 Å), and is 6.7 Å thick, with its lowest 44% of atoms held and Si outermost. In rev-vdW-DF2 it had the lowest surface energy of 15 endings of 5 low-index faces that aren't polar, each in its smallest cell, at chemical potentials midway between those of the film's equilibria with its two neighbouring solids. In rev-vdW-DF2's tests of this slab with Cl, CO and an adatom, a finer k-mesh than the energies' moved an energy of adsorption by up to 0.008 eV (0.5%), a wider cell (where the site was the same) by 0.005 eV (0.3%), and more held layers by 0.05 eV (3.1%), where the percentages are of those energies' mean size.", "method": "Plane-wave PAW DFT in our DFT code. rev-vdW-DF2 made the structures and vibrations, from starts that learned potentials proposed, and r²SCAN+rVV10, optB88-vdW and RPBE are single points on those structures. optB88-vdW is close kin to rev-vdW-DF2, so their agreement shows little. RPBE has no dispersion, so it binds large fragments too weakly, to the slab and to each other. A star marks what is adsorbed. Energies are electronic, with no zero-point energy unless they say so. PET-MAD ran with D3 dispersion. The slab is Mo48Si24, with its lowest 32 atoms held, in a cell of 1.35 nm² by 22.5 Å, with a dipole correction. Its k-mesh is 2×2 shifted for structures and 3×3 shifted for energies, which are extrapolated from a Gaussian smearing of 0.2 eV. Each energy had a search for lower electronic states. rev-vdW-DF2's also tested for a magnet, and the other methods have spin only where it found one. In a bond or a structure the slab's atoms are marked (s) and the layer's (l), and z is from the slab's highest atom under the layer alone. Atoms count as bonded within 1.22 times the sum of their covalent radii plus 0.1 Å, and hollows of different stacking aren't told apart. Wavenumbers are with the slab held still, so by the reduced mass the stretch of a bond to one of its atoms is too low, by up to about half where that atom is much the lighter. The layer is held still too, so the stretch of a heavy atom's bond to one of its light atoms can be several times too low. The layer serves as the surface. Its atoms stay near their places in the lowest arrangement found in which all touch the slab, and none of the slab's moves by over about 1.8 Å. Each energy is taken against that layer alone. Whatever the equation names is added to the whole layer. Whether such a layer would form, or last at a process's temperature, isn't tested here.", "the_layer_alone_in_rev-vdW-DF2": {"copies_by_their_bonds": {"Si to 3 Mo and 2 Si": 6, "Si to 2 Mo and 2 Si": 4, "Si to 3 Mo and 1 Si": 2}, "contacts_of_bonding_length_between_copies": {"Si–Si": 9}}, "known_errors": ["Against 9 binding energies of H, O and small molecules on Ru, Rh and Ir, derived from measurements, the mean absolute error was 0.33 eV (29% of the mean size) in rev-vdW-DF2, 0.49 (43%) in r²SCAN+rVV10, 0.33 (29%) in optB88-vdW and 0.29 (25%) in RPBE. In rev-vdW-DF2, all of them were too strong. RPBE's error is mostly that of NH₃ and two alkanes, which it binds too weakly or not at all. In rev-vdW-DF2, 7 differences between them of over 0.2 eV (0.61 on average) were 25% off, and 100% had the right sign. So rev-vdW-DF2 missed our pass mark (0.2 eV and 25%, with differences under 50% off and 85% right in sign). Trends between faces are barely tested. No measured case had a halogen, a precursor or a large ligand, or was on Mo or a compound.", "No measured case had B, Si, P, a bare cluster or a C–C scission, and the error in an energy of formation grows with each atom.", "That check is of clean faces. Among spectators only two values were checked, water's binding among O on Ru and CO's barrier to burning among O on Rh (with 0.44 of a layer, against the measured 0.5), and the mean absolute error was 0.18 eV (20% of the mean size) in rev-vdW-DF2, 0.33 (37%) in r²SCAN+rVV10, 0.18 (21%) in optB88-vdW and 0.27 (30%) in RPBE. These are too few for a pass.", "A lower arrangement may exist. A fragment that is no step's reactant has seldom had such a start.", "Of 161 random states and tops on covered faces, a search twice as long from another seed found one lower by over 0.1 eV for 29 (18%), by 1.12 eV at most, and only a higher one for 25. It found one for 1 of the 2 that had none.", "In 14 random cases with no spin in the narrower cells, VASP's r²SCAN+rVV10 gave the saddles' heights over their two ends within 0.008 eV of this program's on average (1.0% of their mean size), and 0.04 eV at worst."], "search": "The learned potential PET-MAD relaxed 32 starts. Another learned potential relaxed the lowest again, with more starts. DFT relaxed 5 of the proposed structures.", "reaction": "SiH4(g) → Si* + 2 H2(g)", "its_energy_eV": {"covered": {"rev-vdW-DF2": -0.22, "r²SCAN+rVV10": -0.26, "optB88-vdW": -0.09, "RPBE": -0.03, "range": "0.23 eV, 153% of their mean size (0.17 eV without RPBE)", "signs": "too near zero to tell"}, "clean": {"rev-vdW-DF2": -0.57, "r²SCAN+rVV10": -0.52, "optB88-vdW": -0.39, "RPBE": -0.3}}, "rise_from_the_clean_face_eV": {"rev-vdW-DF2": 0.36, "r²SCAN+rVV10": 0.26, "optB88-vdW": 0.29, "RPBE": 0.27, "range": "0.10 eV, 34% of their mean size (0.10 eV without RPBE)", "signs": "agree"}, "in_rev-vdW-DF2": {"bonded": "Si to 1 Mo and 3 Si", "bonded_on_the_clean_face": "Si to 3 Mo and 1 Si", "bonds_to_the_slab_Å": {"Si1–Si(l)": [2.34, 2.34, 2.43], "Si1–Mo(s)": [3.12]}, "bader_charge_e": 0.3, "work_function_eV": {"the_layer_alone": 4.97, "with_it": 4.76}, "wavenumbers_cm-1": "215 234 316", "structure_Å": "Si1 0.00 0.00 2.51; Mo(s) -0.21 -0.32 -0.58; Si(l) 0.14 -2.10 1.48; Si(l) 1.08 1.40 0.84; Si(l) -2.02 -0.54 1.47"}, "run_times": ["a search for a fragment's layers with the learned potential PET-MAD (104 atoms): 2,033 s on 16 vCPUs (AMD EPYC).", "anneals by molecular dynamics, and relaxations with a learned potential, and not DFT (84 atoms): 94 s on one shared H100.", "relaxations with a learned potential, and not DFT, 2 runs (84 to 85 atoms): 1 to 3 s each on one shared H100.", "rev-vdW-DF2 relaxation of a slab in our DFT code, 10 runs (84 to 85 atoms): 54 to 261 s each on 16 vCPUs (AMD EPYC, Intel Xeon).", "rev-vdW-DF2 single point on a slab in our DFT code, with a search for lower electronic states, 4 runs (84 to 85 atoms): 26 to 623 s each on 16 vCPUs (AMD EPYC, Intel Xeon).", "a search for a fragment's poses with the learned potential PET-MAD (85 atoms): 90 s on 16 vCPUs (AMD EPYC).", "r²SCAN+rVV10 single point on a slab in our DFT code, with a search for lower electronic states, 2 runs (84 to 85 atoms): 87 to 130 s each on 16 vCPUs (AMD EPYC).", "optB88-vdW single point on a slab in our DFT code, with a search for lower electronic states, 2 runs (84 to 85 atoms): 36 to 60 s each on 16 vCPUs (AMD EPYC).", "RPBE single point on a slab in our DFT code, with a search for lower electronic states, 2 runs (84 to 85 atoms): 43 to 47 s each on 16 vCPUs (AMD EPYC, Intel Xeon).", "rev-vdW-DF2 force constants of an adsorbate by finite differences in our DFT code (85 atoms): 245 s on 16 vCPUs (Intel Xeon)."]}